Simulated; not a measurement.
{"formula": "Bi2O2(SO3)", "space_group": "P1", "property": "relaxed structure and formation energy", "method": {"name": "r²SCAN", "program": "our DFT code", "known_error": "On oxides and halides in our tests, it missed measured formation enthalpies by 0.07 eV per atom and volumes by 1% on average. Its competing phases and elements may have used any of our builds. Put on one zero, their energies agreed within 0.13 meV per atom in nine of ten, but about one magnetic run in fifty ended in another state."}, "notes": ["A learned potential took the relaxation's first steps, and DFT finished it. No distortion of lower symmetry was looked for, except any that an order of spins or orbitals brings, so the crystal may be unstable against one.", "The values with spin–orbit coupling rest on a further run, with no atom moved. All the others leave it out. In our tests on four compounds of Pb, formation energies lay 0.12 eV per atom below measured enthalpies on average without the coupling, and 0.03 below with it.", "The hull is built from a list of measured and predicted phases of these elements, in the same method. Most of those were relaxed by a learned potential and then loosely by DFT, which in a few left the potential's cell as it was.", "Without spin–orbit coupling, which lowers free atoms of Tl, Pb, Bi and Po, the cohesive energy is too high.", "A label such as Bi1 counts that element's sites, in the structure's order.", "The formation energy is relative to rhombohedral Bi, orthorhombic S₈ and O₂ molecules.", "Our list of phases has no other structure of this formula, so none was compared.", "With spin–orbit coupling a gap in r²SCAN is usually too narrow, so it needn't be nearer the real one than the gap without."], "structure": {"cell": {"a": 4.154, "b": 4.244, "c": 6.966, "alpha": 105.49, "beta": 99.94, "gamma": 91.96}, "sites": [["Bi", "1a", 0, 0, 0], ["Bi", "1a", 0.4468, 0.3031, 0.6461], ["S", "1a", 0.7728, 0.5713, 0.3531], ["O", "1a", 0.1379, 0.5208, 0.3791], ["O", "1a", 0.5254, 0.8237, 0.8094], ["O", "1a", 0.644, 0.3762, 0.128], ["O", "1a", 0.7464, 0.9236, 0.355], ["O", "1a", 1.0029, 0.3303, 0.8113]], "relaxed_in": "r²SCAN", "before_relaxation": {"source": "a calculated one from the Alexandria database", "space_group": "P1", "cell": {"a": 4.162, "b": 4.27, "c": 7.161, "alpha": 106.4, "beta": 99.82, "gamma": 90.84}, "sites": [["Bi", "1a", 0, 0, 0], ["Bi", "1a", 0.4434, 0.2943, 0.6514], ["S", "1a", 0.7561, 0.5505, 0.3605], ["O", "1a", 0.1212, 0.4875, 0.3787], ["O", "1a", 0.5095, 0.8335, 0.811], ["O", "1a", 0.6227, 0.3671, 0.1372], ["O", "1a", 0.7325, 0.9095, 0.3756], ["O", "1a", 0.9919, 0.3427, 0.8205]]}}, "values": {"formation_energy_eV_per_atom": -1.309, "energy_above_hull_meV_per_atom": 102, "cohesive_energy_eV_per_atom": 4.02, "band_gap_eV": 2.52, "gap_is_direct": false, "least_direct_gap_eV": 3.13, "density_g_per_cm3": 7.58, "volume_Å3_per_atom": 14.52, "magnetic_order": "none", "formation_energy_with_spin_orbit_eV_per_atom": -1.193, "band_gap_with_spin_orbit_eV": 1.9, "least_direct_gap_with_spin_orbit_eV": 2.61, "dimensions_of_bonding": 3, "is_polar": true, "nearest_neighbours_Å": {"S–O": 1.5, "Bi–O": 2.16}, "neighbours": {"Bi1": "8 O (3 at 2.16 to 2.32 and 5 at 2.77 to 2.94 Å) [1 more O at 3.38 Å]", "Bi2": "6 O at 2.18 to 2.74 Å and 1 S at 3.06 Å [2 more O at 3.24 to 3.33 Å]", "S": "3 O (1 at 1.50, 1 at 1.53 and 1 at 1.55 Å) and 1 Bi at 3.06 Å", "O1 and O3": "1 S at 1.53 to 1.55 Å and 2 Bi (1 at 2.32 to 2.48 and 1 at 2.91 to 2.94 Å)", "O2": "4 Bi (2 at 2.16 to 2.18 and 2 at 2.59 to 2.77 Å, the nearest two 117° apart)", "O4": "1 S at 1.50 Å and 2 Bi at 2.74 and 2.94 Å", "O5": "4 Bi (3 at 2.16 to 2.38 and 1 at 2.80 Å)"}, "shortest_distances_of_other_pairs_Å": {"Bi–Bi": 3.6}, "lowest_mixture_of_other_formulas": [{"formula": "Bi2O2(SO4)", "space_group": "C2/c", "share_of_atoms": 0.844, "formation_energy_eV_per_atom": -1.479, "structure_is_from": "OQMD"}, {"formula": "Bi2O2S", "space_group": "Pnnm", "share_of_atoms": 0.156, "formation_energy_eV_per_atom": -1.044, "structure_is_from": "the Materials Project"}], "energy_above_that_mixture_meV_per_atom": 102}, "repeats": [{"of": "relaxation and ground state", "report": ["VASP relaxed Bi₂O₂(SO₃) again in r²SCAN, from our DFT code's structure but with its own starting spins, with VASP's own PAW files and energies of the elements. Our DFT code's values are in brackets.", "It has space group P1, with a = 4.151 Å (4.154 Å), b = 4.240 Å (4.244 Å), c = 6.972 Å (6.966 Å), α = 105.55° (105.49°), β = 100.00° (99.94°), γ = 91.92° (91.96°), and no atom shifted by more than 0.007 Å within the cell.", "Formation energy: −1.310 eV per atom (−1.309).", "Volume: 14.50 Å³ per atom (14.52).", "Gap: 2.51 eV (2.52)."], "run_times": {"this_calculation": ["The learned potential PET-OMat, finite-difference Hessian to precondition DFT's relaxation (8 atoms): 12 s on 4 vCPUs (Intel Xeon)."]}}], "notes_on_the_results": {"notes": ["Through its 8 O, Bi1 shares edges with 6 Bi and 1 S, and corners with 4 Bi and 2 S. Through its 6 O, Bi2 shares edges with 4 Bi, and corners with 6 Bi (Bi–O–Bi 109 to 137°) and 2 S. Through its 3 O, S shares an edge with 1 Bi, and corners with 4 Bi.", "No moments survive from a start with parallel spins.", "The band gap is indirect, from the zone-boundary point k = (0.5, 0.5, −0.5) to Γ. The least direct gap lies at the zone-boundary point k = (0.5, 0.5, −0.5). Here k is in the reciprocal axes of the conventional cell.", "Without spin–orbit coupling, a wide gap in r²SCAN of an oxide of Bi is typically within about 10% of the measured edge of absorption."]}, "run_times": {"relaxation_and_ground_state": ["The learned potential PET-MAD, first guess at the structure, which DFT may not use (8 atoms): 15 s on 4 vCPUs (Intel Xeon).", "Our DFT code, r²SCAN single point, 3 runs (8 atoms): from 8 s (60 k-points) to 18 s (378 k-points) on 4 vCPUs, summing to 37 s.", "Our DFT code, r²SCAN relaxation (8 atoms, 90 k-points, 9 steps): 72 s on 4 vCPUs (AMD EPYC 7571).", "Our DFT code, r²SCAN single point with band energies, 2 runs (8 atoms, 90 k-points): 6 s (bands at 14 k-points) and 32 s (bands at 275 k-points) on 4 vCPUs (AMD EPYC).", "Our DFT code, r²SCAN+SOC single point with band energies, 2 runs (8 atoms, 60 k-points): 16 s (bands at 14 k-points) and 57 s (with a search for the band edges over many further k-points) on 4 vCPUs.", "Together these used 16 vCPU-minutes."]}}